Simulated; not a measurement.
{"material": "amorphous Ta₄₄Ge₄₀Hf₁₆ oxide", "family": "optical oxide films and glasses", "design": {"base": "Ta", "second": "Ge", "second_percent": 40, "third": "Hf", "third_percent": 16, "fourth": null, "fourth_percent": 0}, "nominal_atomic_percent": {"Ge": 12.42, "Hf": 4.97, "O": 68.94, "Ta": 13.66}, "method": "One cell of this glass, which learned potentials quenched from the melt and DFT then relaxed. One cell's values scatter about the glass's. Springs kept the hot anions from pairing. So fast a quench leaves more disorder than a real glass has, and the composition may really crystallise or unmix. VASP then calculated the cells in r²SCAN+rVV10 at one k-point, without spin. A cell counts as relaxed if no force is over 0.15 eV/Å. A learned potential proposes how the ions follow a strain or a field, and directions in which it slides are pinned. That can leave one cell's modulus a fifth too high. The moduli are Voigt's averages, an upper bound. Neighbours are counted within 1.32 times the cation's usual distance to its three nearest anions, and their means are over the cations. The mean bond length averages each kind of bond's median. The formation energy is from the elements' crystals and molecules, whose runs had their own cutoff and k-meshes, with no correction. The electrons' responses are plain r²SCAN's. The spectrum is of independent electrons on a finer mesh, with the empty bands raised by HSE06's shift. Tauc's line is fitted where α is 30,000 to 200,000 per cm, and no gap is given where it ends well below the cells' lowest transitions. The index is at 633 nm, from ε∞ in a finite field, with that spectrum's dispersion.", "check_against_measurements": {"summary": "Against measurements on dense films and bulk glasses of oxides and oxynitrides, this method's mean error, and its root-mean-square error in a change, were: density 1% low and 5% (45 cases); Young's modulus 18% low and 21% (29 cases); index 1% high and 3% (34 cases); dielectric constant κ 3% low and 37% (76 cases); Tauc gap 13% low and 23% (31 cases, and 1 with no value). Over amorphous materials of all sorts, they were 1% high and 2% for 50 bond lengths, and 1% high and 13% for 53 coordination numbers. No formation energy or thermal conductivity was compared.", "properties": {"density": {"bar": "met", "least_change_taken_as_resolved": "12%"}, "Young's modulus": {"bar": "missed, with an error in a change of 21% (23% among films), against a bar of 11% and 64% for predicting no change", "least_change_taken_as_resolved": "26%"}, "refractive index": {"bar": "missed, with an error in a change of 4.1% among films, against a bar of 3.5% and 19% for predicting no change", "least_change_taken_as_resolved": "7%"}, "dielectric constant κ": {"bar": "missed, with an error in a change of 37% (45% among films), against a bar of 15% and 90% for predicting no change", "least_change_taken_as_resolved": "57%"}, "Tauc gap": {"bar": "missed, with an error in a change of 23%, against a bar of 9% and 39% for predicting no change", "least_change_taken_as_resolved": "26%"}, "mean bond length": {"bar": "missed, with an error in a change of 2.7% among films, against a bar of 2% and 22% for predicting no change", "least_change_taken_as_resolved": "4%"}, "mean coordination number": {"bar": "missed, with an error in a change of 13% (15% among films), against a bar of 10% and 69% for predicting no change", "least_change_taken_as_resolved": "17%"}}}, "atoms_in_the_cell": {"Ge": 12, "Hf": 5, "O": 69, "Ta": 14}, "density_g_per_cm3": 6.474, "youngs_modulus_gpa": 86.086, "mean_coordination": 5.29, "mean_bond_length_angstrom": 1.92, "formation_energy_ev_per_atom": -2.654, "bulk_modulus_gpa": 56.515, "shear_modulus_gpa": 34.541, "failures": [], "structure_from_the_learned_potential": {"cubic_cell_side_angstrom": 11.335, "positions_angstrom": {"Ge": [[1.496, 0.029, 1.03], [6.44, 4.537, 8.416], [10.743, 2.085, 0.711], [7.947, 7.288, 9.261], [9.13, 7.967, 6.327], [9.337, 0.065, 2.712], [11.243, 5.004, 1.533], [2.397, 5.819, 11.321], [4.681, 10.363, 0.502], [4.27, 7.917, 2.502], [7.224, 1.058, 4.858], [5.216, 8.174, 7.226]], "Hf": [[5.134, 4.753, 1.359], [0.949, 6.993, 7.15], [4.131, 10.649, 5.131], [6.003, 10.736, 9.307], [1.339, 0.382, 7.486]], "O": [[0.499, 3.425, 1.054], [9.062, 8.609, 9.854], [11.167, 6.932, 8.906], [2.668, 7.384, 2.749], [10.74, 7.489, 6.068], [2.728, 10.267, 0.385], [1.096, 1.249, 4.43], [4.319, 9.329, 9.904], [4.951, 0.056, 1.961], [4.31, 7.121, 8.316], [4.707, 8.639, 0.967], [4.999, 3.408, 2.897], [10.213, 1.515, 2.276], [6.96, 4.406, 0.532], [4.629, 0.395, 10.678], [8.495, 1.105, 6.099], [7.776, 0.625, 3.276], [5.345, 1.147, 8.529], [0.645, 10.431, 6.149], [7.854, 0.014, 8.864], [6.668, 2.691, 4.785], [2.455, 1.425, 1.594], [7.3, 8.352, 2.409], [1.401, 2.426, 6.981], [3.019, 0.548, 6.307], [4.264, 9.519, 6.753], [5.043, 8.717, 3.868], [10.719, 0.607, 8.1], [2.513, 10.064, 4.104], [4.119, 3.214, 5.893], [6.256, 4.646, 6.71], [3.016, 5.11, 1.475], [5.416, 6.547, 2.381], [4.581, 2.793, 0.426], [1.906, 6.743, 5.35], [8.292, 7.922, 4.795], [6.5, 10.231, 11.243], [0.51, 5.614, 3.014], [1.927, 8.415, 8.192], [9.566, 4.943, 1.146], [8.91, 10.465, 1.289], [2.327, 4.71, 10.012], [3.754, 1.345, 4.013], [2.047, 10.907, 9.12], [9.536, 7.802, 0.888], [2.019, 3.852, 4.323], [1.326, 5.095, 7.425], [9.004, 6.068, 10.179], [0.634, 10.57, 2.271], [4.696, 5.789, 10.994], [6.827, 5.509, 4.187], [6.858, 7.722, 10.829], [9.287, 2.549, 11.199], [8.382, 7.0, 7.562], [7.816, 3.815, 9.181], [10.137, 10.608, 4.044], [2.632, 2.183, 9.248], [0.364, 0.818, 11.27], [9.1, 9.645, 6.869], [6.016, 11.264, 5.316], [2.914, 7.405, 10.685], [6.47, 6.193, 9.075], [6.391, 8.818, 8.443], [5.031, 3.784, 9.109], [5.957, 7.391, 5.89], [0.553, 8.921, 10.673], [4.119, 5.415, 4.386], [11.102, 3.58, 9.371], [0.583, 6.177, 0.282]], "Ta": [[5.005, 7.368, 10.101], [1.368, 3.719, 8.683], [0.764, 10.796, 4.261], [8.003, 8.873, 0.816], [4.174, 1.746, 2.191], [6.635, 7.361, 4.096], [2.518, 2.386, 5.338], [4.382, 2.163, 9.808], [5.551, 4.191, 5.005], [9.09, 0.032, 7.501], [2.263, 9.21, 9.815], [10.605, 7.537, 10.546], [8.542, 4.281, 10.947], [2.286, 5.788, 3.862]]}}, "structure_relaxed_by_dft": {"cubic_cell_side_angstrom": 11.148, "positions_angstrom": {"Ge": [[1.516, 11.018, 1.138], [6.285, 4.413, 8.246], [10.566, 1.922, 0.786], [7.828, 7.194, 9.017], [9.031, 7.876, 6.164], [9.126, 0.012, 2.697], [11.031, 4.855, 1.484], [2.467, 5.663, 0.025], [4.722, 10.163, 0.316], [4.195, 7.805, 2.384], [7.178, 1.036, 4.839], [5.24, 8.012, 7.157]], "Hf": [[5.213, 4.582, 1.299], [1.025, 7.054, 6.938], [4.026, 10.522, 5.237], [5.825, 10.633, 8.811], [1.218, 0.607, 7.659]], "O": [[0.522, 3.279, 1.029], [8.893, 8.505, 9.76], [11.036, 7.017, 8.665], [2.573, 7.31, 2.587], [10.712, 7.724, 5.827], [2.77, 10.002, 0.423], [1.066, 1.083, 4.365], [4.284, 9.171, 9.693], [4.964, 0.017, 1.81], [4.23, 6.999, 8.166], [4.706, 8.426, 0.822], [5.043, 3.257, 2.861], [10.097, 1.443, 2.403], [6.908, 4.254, 0.3], [4.578, 0.419, 10.343], [8.622, 1.097, 5.875], [7.558, 0.579, 3.205], [5.048, 1.266, 8.194], [0.043, 10.677, 6.36], [7.653, 0.131, 8.412], [6.687, 2.683, 4.83], [2.407, 1.338, 1.62], [7.176, 8.324, 2.297], [1.195, 2.55, 6.821], [2.853, 0.565, 6.381], [4.647, 9.672, 7.046], [4.903, 8.679, 3.742], [10.496, 0.918, 8.379], [2.262, 9.592, 4.794], [4.026, 3.118, 5.735], [6.038, 4.714, 6.58], [2.961, 4.947, 1.571], [5.364, 6.44, 2.275], [4.445, 2.716, 0.409], [1.941, 6.548, 5.213], [8.228, 7.748, 4.618], [6.468, 10.062, 10.813], [0.409, 5.513, 2.973], [1.989, 8.52, 7.879], [9.378, 4.785, 1.05], [8.817, 10.393, 1.159], [2.225, 4.499, 9.897], [3.703, 1.122, 4.0], [2.038, 10.817, 9.166], [9.461, 7.697, 0.923], [1.988, 3.701, 4.097], [1.236, 5.127, 7.379], [8.92, 5.97, 9.923], [0.864, 10.196, 2.491], [4.481, 5.62, 10.848], [6.767, 5.411, 4.035], [6.763, 7.471, 10.747], [9.14, 2.322, 11.009], [8.378, 6.783, 7.357], [7.703, 3.616, 8.83], [9.854, 10.226, 3.983], [2.302, 2.143, 8.998], [0.322, 0.586, 0.07], [8.762, 9.461, 6.822], [5.946, 11.112, 5.359], [2.835, 7.265, 10.452], [6.378, 6.022, 8.967], [6.461, 8.481, 8.412], [4.833, 3.768, 8.961], [5.823, 7.356, 5.701], [0.549, 8.817, 10.557], [4.073, 5.305, 4.202], [10.586, 3.871, 9.381], [0.608, 6.031, 0.258]], "Ta": [[4.97, 7.236, 9.991], [1.059, 3.77, 8.587], [0.612, 10.46, 4.427], [7.932, 8.78, 0.672], [4.145, 1.64, 2.166], [6.557, 7.28, 3.915], [2.396, 2.315, 5.253], [4.111, 2.153, 9.572], [5.484, 4.132, 4.872], [9.181, 0.068, 7.325], [2.223, 9.053, 9.649], [10.468, 7.366, 10.398], [8.568, 4.085, 10.535], [2.247, 5.644, 3.656]]}}, "run_times": ["melt and quench on the learned potential PET-MAD-S 1.6 (with VASP's single points, to correct its pressure), 6 runs (100 to 103 atoms): 14,549 to 19,419 s each on 4 vCPUs (AMD EPYC).", "r²SCAN+rVV10 relaxation in VASP, 6 runs (100 to 103 atoms): 1,443 to 5,168 s each on 16 vCPUs (AMD EPYC, Intel Xeon).", "r²SCAN response to a field in VASP, 4 runs (100 to 103 atoms): 1,301 to 4,278 s each on 16 vCPUs (AMD EPYC, Intel Xeon).", "r²SCAN+rVV10 force constants in VASP, 4 runs (100 to 103 atoms): 1,048 to 1,950 s each on 16 vCPUs (AMD EPYC).", "r²SCAN+rVV10 elastic constants in VASP, 6 runs (100 to 103 atoms): 1,784 to 2,863 s each on 16 vCPUs (AMD EPYC, Intel Xeon).", "HSE06 levels in VASP, 4 runs (100 to 103 atoms): 342 to 561 s each on 16 vCPUs (AMD EPYC).", "r²SCAN optical spectrum in VASP, 4 runs (100 to 103 atoms): 677 to 1,023 s each on 16 vCPUs (AMD EPYC, Intel Xeon).", "r²SCAN response to a field in VASP (again, by damped steps, as the Born charges had missed their sum rule) (103 atoms): 5,026 s on 16 vCPUs (AMD EPYC)."]}